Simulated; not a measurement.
{"formula": "LaRu4Sb12", "space_group": "Im-3", "property": "the elastic constants, and the bulk, shear and Young's moduli", "method": {"name": "small strains, starting from the crystal as relaxed in PBEsol", "program": "our DFT code", "run_in": "PBEsol", "as_run": ["Our DFT code strained the relaxed crystal, in PBEsol."], "in_general": "The cell is strained slightly along each independent direction, its atoms are relaxed, and the elastic constants are read from the stresses, in the ground state's own method and magnetic order. The moduli are Hill's means for a dense polycrystal at 0 K. They say how a perfect crystal gives at first, and nothing of when it yields or breaks. Our DFT code, VASP or ABINIT gives the forces and stresses, and our own scripts fit the constants to them. Outside our DFT code they also relax the atoms, and they correct VASP's stress for its cutoff."}, "notes": ["Our DFT code strained the relaxed crystal, in PBEsol."], "structure": {"cell": {"a": 9.267}, "sites": [["La", "2a", 0, 0, 0], ["Ru", "8c", 0.25, 0.25, 0.25], ["Sb", "24g", 0, 0.1586, 0.3407]], "relaxed_in": "PBEsol", "starting_structure": "a calculated one from the Materials Project"}, "values": {"bulk_modulus_in_GPa": 107, "shear_modulus_in_GPa": 54, "Young's_modulus_in_GPa": 138}, "notes_on_the_results": {"notes": ["Elastic constants in GPa (atoms relaxed under strains of about 2%): C₁₁ = 211, C₁₂ = 55.1, C₄₄ = 41.8.", "A polycrystal, by Hill's mean: bulk modulus 107 GPa, shear modulus 53.8 GPa, Young's modulus 138 GPa, Poisson's ratio 0.28."]}, "run_times": {"this_calculation": ["Our DFT code, PBEsol relaxation in a fixed cell for the elastic constants, 2 runs (17 atoms, 9×9×9 k-mesh, 5 steps): 3.1 to 4.1 min each on 16 vCPUs (AMD EPYC)."]}}